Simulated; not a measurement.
{"formula": "Ti2FeIn", "space_group": "P4/mmm", "property": "magnetic ordering temperature, exchange couplings and magnons", "method": {"name": "r²SCAN linear response, with a classical Monte Carlo", "program": "The DFT code and UppASD 6.0.2"}, "notes": ["The spins are turned slightly, with all the electrons free to relax, and the energy is mapped on E = −Σ J e·e over pairs of unit vectors, so a positive J favours parallel spins.", "The Curie–Weiss temperature is much rougher than an ordering temperature, and can have the wrong sign where couplings compete.", "A coupling's neighbours are the number of such pairs that an atom of its first site has, on average.", "The remaining notes are on the crystal's structure and ground state.", "r²SCAN puts the magnetic metals Cr, Fe and Co too low in energy beside many of their compounds, so one that has been made can seem unstable, most of all where that element is among its competing phases.", "r²SCAN can give a metal moments that are too large, or that the real one lacks, and can choose the wrong order."], "caution": "Some of these results are doubtful; see the notes after them.", "structure": {"cell": {"a": 3.151, "c": 6.631}, "sites": [["Ti", "2g", 0, 0, 0.2074], ["Fe", "1c", 0.5, 0.5, 0], ["In", "1d", 0.5, 0.5, 0.5]], "relaxed_in": "r²SCAN", "starting_structure": "a calculated one from the Alexandria database"}, "values": {"neel_temperature_K": 596, "mean_field_temperature_K": 917, "curie_weiss_temperature_K": 839, "model_keeps_the_order": true, "magnon_bandwidth_meV": 370, "fastest_magnon_speed_km_per_s": 20, "mean_spins_by_hirshfeld_partitioning_μB": {"Fe": 1.95}, "chief_couplings": [{"pair": "Fe–Fe", "distance_Å": 3.15, "neighbours": 4, "spins": "parallel", "J_meV": 45.3}, {"pair": "Fe–Fe", "distance_Å": 4.46, "neighbours": 4, "spins": "parallel", "J_meV": 7.5}, {"pair": "Fe–Fe", "distance_Å": 6.3, "neighbours": 4, "spins": "parallel", "J_meV": 4.9}, {"pair": "Fe–Fe", "distance_Å": 6.63, "neighbours": 2, "spins": "opposed", "J_meV": -3.2}]}, "ground_state": {"method": "r²SCAN", "program": "dft", "energy_above_hull_meV_per_atom": 20, "magnetic_order": "antiferromagnetic"}, "notes_on_the_results": {"notes": ["With all its spins parallel, the crystal lies 20 meV per spin above this order in r²SCAN, which is far more than in the model. So its spins don't follow the model, and none of these values can be relied on.", "In this calculation it is a metal. The moment on Ti (0.82 μB) counts as induced, and not as a spin. Induced moments are by Hirshfeld's partitioning. The spins of Fe are given the atoms' own moments, by Hirshfeld's partitioning, since the DFT code's figure for the moment that turns with each is much smaller, or of the other sign. The magnons depend on that choice, and are rough.", "All of one atom's couplings add up to: Fe +237 meV. In such a sum each counts as positive where it favours this order. The model fades them out between 12 and 24 Å, and each sum is of the faded ones, though the chief couplings are given whole. In the model, parallel spins lie 10 meV per spin above this order, with the structure held.", "In the model this order is stable against every small turn, so no spiral, canting or other order lies lower.", "The magnons are from linear spin-wave theory without anisotropy. The long waves' speed in the slowest direction couldn't be settled. The higher magnons would be broadened by the electrons' spin flips.", "The response is on a k-mesh of 648 points, with a smearing of 0.1 eV.", "A metal's distant couplings converge slowly. In our test on 142 metals of up to 16 atoms, by the force theorem, a k-mesh 1.5 times as fine, with the couplings faded out by 36 Å, changed the mean-field temperature by a median 1%. It changed those stiffnesses and magnon speeds that we would give as values by a median 3%, and one in ten by over 14%, and it reversed the order's stability against small turns in 9 of the metals.", "The remaining notes are on the crystal's structure and ground state.", "The crystal's relaxation moved far from the starting structure."]}, "run_times": {"this_property": ["r²SCAN single point (8 atoms, 128 k-points, spin-polarised, light settings): 7 s on 4 vCPUs (AMD EPYC).", "r²SCAN single point with exchange couplings (8 atoms, 648 k-points, spin-polarised): 7.0 min on 4 vCPUs (Intel Xeon).", "UppASD, classical Heisenberg Monte Carlo temperature scan with the model's ground state and spin waves (2 spins and 918 couplings per cell, supercells of some thousands of spins): 9.8 min on 2 vCPUs (AMD EPYC).", "Together these used 48 vCPU-minutes."]}}